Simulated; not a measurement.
{"formula": "ZnWO4", "space_group": "P2/c", "property": "the electronic and static permittivities, Born charges and optical vibrations at Γ", "method": {"name": "the dielectric response, starting from the crystal as relaxed in revPBE+D3", "program": "our DFT code", "run_in": "revPBE+D3", "as_run": ["Our DFT code calculated the response to a field and the vibrations at Γ by perturbation theory in revPBE+D3, for the relaxed crystal."], "by_quantity": ["birefringence: revPBE+D3, of the electrons alone, at long wavelengths; in size", "refractive index: revPBE+D3, of the electrons alone, at long wavelengths"], "in_general": "Perturbation theory gives the electronic permittivity and, except in most magnets, the Born charges. Where it can't take the ground state's functional, another stands in. Harmonic vibrations give the ions' part. Against measurements, r²SCAN's electronic permittivity was typically 5% off (HSE06's 2%), at worst 31% high or 66% low, and the top frequency 3%. Across 120 crystals, r²SCAN's static permittivity was typically 4% off below 20, and 21% above. Our DFT code gives the electrons' response and force constants. A repeat uses VASP. Our own scripts take slopes where runs give only forces or Berry phases, impose symmetry and sum rules, find the modes, and apply Gonze and Lee's formulas."}, "notes": ["Our DFT code calculated the response to a field and the vibrations at Γ by perturbation theory in revPBE+D3, for the relaxed crystal."], "structure": {"cell": {"a": 4.7, "b": 5.773, "c": 4.943, "beta": 90.63}, "sites": [["Zn", "2e", 0, 0.1811, 0.25], ["W", "2f", 0.5, 0.6821, 0.25], ["O", "4g", 0.2449, 0.124, 0.597], ["O", "4g", 0.2823, 0.395, 0.0627]], "relaxed_in": "revPBE+D3", "starting_structure": "a measured one from the Crystallography Open Database"}, "values": {"electronic_permittivity": 5.23, "static_permittivity": 19.1, "refractive_index": 2.287, "birefringence": 0.168, "lowest_optical_vibration_at_Γ_in_cm⁻¹": 83, "highest_vibration_at_Γ_without_the_longitudinal_shift_in_cm⁻¹": 876, "highest_vibration_at_Γ_with_the_longitudinal_shift_in_cm⁻¹": 876}, "notes_on_the_results": {"notes": ["Electronic permittivity ε∞, with the ions held: 4.93 along b, and from 5.05 to 5.71 in the plane of a and c, with a mean of 5.23. Well below the gap and above the vibrations, the mean gives a refractive index of 2.287, and the birefringence is 0.168.", "Born charges in e, as means over directions: Zn +2.93 (principal values +2.67, +2.68 and +3.43), W +6.11 (principal values +5.05, +5.77 and +7.52), O1 −2.16 (principal values −4.13, −1.39 and −0.98), O2 −2.36 (principal values −3.87, −2.23 and −0.97).", "Static permittivity, with the ions free and the cell held: 15.2 along b, and from 18.9 to 23.2 in the plane of a and c, with a mean of 19.1. Of the 13.8 that the ions add to the mean, 3.21 comes from the vibration at 231 cm⁻¹ (kinetic energy 83% O and 16% W), 2.39 from that at 133 cm⁻¹ (50% Zn, 39% O and 11% W) and 1.64 from that at 151 cm⁻¹ (79% Zn and 15% W). The polar vibrations' mean frequency, weighted by what each adds and taken over inverse squares, is 197 cm⁻¹.", "Optical vibrations at Γ, without the longitudinal shift, run from 83 to 876 cm⁻¹, and number 33. The lowest one's kinetic energy is 77% W and 17% Zn, and the highest one's 97% O. With the field that a long polar wave brings, the polar vibrations reach 872 cm⁻¹ at most, so the highest frequency is still the 876 of one that isn't polar."]}, "run_times": {"this_calculation": ["Our DFT code, revPBE+D3 DFPT Γ-point phonons, permittivity and Born charges with their ground state (12 atoms, 108 k-points): 1.8 min on 16 vCPUs (Intel Xeon)."]}}